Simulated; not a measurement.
{"formula": "Mg2RhSn2", "space_group": "C2/m", "property": "relaxed structure and formation energy", "method": {"name": "r²SCAN", "program": "dft", "known_error": "On alloys and other crystals with few anions or none in our tests, it missed measured formation enthalpies by 0.05 eV per atom and volumes by 1.5% on average. Its competing phases and elements may have used any of our builds. Put on one zero, their energies agreed within 0.13 meV per atom in nine of ten, but about one magnetic run in fifty ended in another state."}, "notes": ["The values with spin–orbit coupling rest on a further run, with no atom moved. All the others leave it out.", "The hull is built from a list of measured and predicted phases of these elements, in the same method. Most of those were relaxed by a learned potential and then loosely by DFT, which in a few left the potential's cell as it was.", "In our tests the cohesive energies of 22 transition metals missed by 0.4 eV per atom on average, and a compound carries its elements' errors in proportion.", "The states at the Fermi level are averaged over about 0.1 eV.", "A label such as Mg1 counts that element's sites, in the structure's order.", "The formation energy is relative to hcp Mg, fcc Rh and grey Sn.", "Our list of phases has no other structure of this formula, so none was compared.", "r²SCAN puts grey tin, the reference for Sn, about 0.1 eV per atom too far below white tin, the metal (against the real difference in Mehl et al., arXiv:2010.07168). So a metal's formation energy can be about 0.1 eV too high for each Sn atom, as our fit to measured intermetallics also finds, with a wide scatter. That changes its energy above the hull only where elemental Sn is a competing phase."], "structure": {"cell": {"a": 9.986, "b": 4.243, "c": 10.974, "beta": 112.77}, "sites": [["Mg", "4i", 0.0189, 0, 0.1849], ["Mg", "4i", 0.1814, 0, 0.6408], ["Rh", "4i", 0.2983, 0, 0.1774], ["Sn", "4i", 0.3407, 0, 0.9492], ["Sn", "4i", 0.4549, 0, 0.6094]], "relaxed_in": "r²SCAN", "before_relaxation": {"source": "a calculated one from the Alexandria database", "space_group": "C2/m", "cell": {"a": 10.142, "b": 4.165, "c": 11.14, "beta": 113.02}, "sites": [["Mg", "4i", 0.0232, 0, 0.1867], ["Mg", "4i", 0.1771, 0, 0.6413], ["Rh", "4i", 0.306, 0, 0.1825], ["Sn", "4i", 0.3419, 0, 0.9518], ["Sn", "4i", 0.4443, 0, 0.6031]]}}, "values": {"formation_energy_eV_per_atom": -0.331, "energy_above_hull_meV_per_atom": 63, "cohesive_energy_eV_per_atom": 3.41, "band_gap_eV": 0.0, "states_at_fermi_level_per_eV_per_atom": 0.37, "unenhanced_sommerfeld_coefficient_mJ_per_K2_per_mol_of_atoms": 0.86, "density_g_per_cm3": 6.03, "volume_Å3_per_atom": 21.44, "magnetic_order": "none", "formation_energy_with_spin_orbit_eV_per_atom": -0.33, "band_gap_with_spin_orbit_eV": 0.0, "states_at_fermi_level_with_spin_orbit_per_eV_per_atom": 0.37, "dimensions_of_bonding": 3, "is_polar": false, "nearest_neighbours_Å": {"Rh–Sn": 2.62, "Mg–Rh": 2.82}, "neighbours": {"Mg1": "3 Rh (1 at 2.82 and 2 at 3.04 Å), 7 Sn at 3.03 to 3.31 Å and 3 Mg (1 at 3.26 and 2 at 3.56 Å)", "Mg2": "2 Rh at 2.86 Å, 6 Sn at 2.88 to 3.32 Å and 3 Mg (1 at 3.26 and 2 at 3.56 Å)", "Rh": "4 Sn (2 at 2.62, 1 at 2.66 and 1 at 2.70 Å) and 5 Mg (1 at 2.82, 2 at 2.86 and 2 at 3.04 Å)", "Sn1": "3 Rh (2 at 2.62 and 1 at 2.70 Å), 3 Sn (1 at 2.94 and 2 at 3.25 Å) and 6 Mg at 3.13 to 3.31 Å", "Sn2": "1 Rh at 2.66 Å, 1 Sn at 2.87 Å and 7 Mg at 2.88 to 3.32 Å"}, "lowest_mixture_of_other_formulas": [{"formula": "MgRhSn2", "space_group": "Cmcm", "share_of_atoms": 0.533, "formation_energy_eV_per_atom": -0.402, "structure_is_by_analogy": true}, {"formula": "Mg2RhSn", "space_group": "P6_3/mmc", "share_of_atoms": 0.267, "formation_energy_eV_per_atom": -0.479, "structure_is_from": "OQMD"}, {"formula": "Mg2Sn", "space_group": "Fm-3m", "share_of_atoms": 0.2, "formation_energy_eV_per_atom": -0.26, "structure_is_from": "the Materials Project"}], "energy_above_that_mixture_meV_per_atom": 63}, "notes_on_the_results": {"notes": ["DFT reaches this structure both by itself and after a learned potential has taken the relaxation's first steps. No distortion of lower symmetry was looked for, except any that an order of spins or orbitals brings, so the crystal may be unstable against one.", "No lower state came from starting with parallel or opposed spins."]}, "run_times": {"relaxation_and_ground_state": ["The learned potential PET-MAD, first guess at the structure, which DFT may not use (10 atoms): 17 s on 4 vCPUs (AMD EPYC).", "r²SCAN single point, 5 runs (10 atoms): from 10 s (192 k-points, light settings) to 16 s (48 k-points, spin-polarised) on 4 vCPUs (AMD EPYC), summing to 64 s.", "r²SCAN single point, 8 runs: from 10 s (10 atoms, 180 k-points, spin-polarised, light settings) to 16 s (20 atoms, 96 k-points, spin-polarised, light settings) on 16 vCPUs (AMD EPYC), summing to 1.9 min.", "r²SCAN relaxation, 4 runs (10 atoms): from 11 s (100 k-points, 6 steps) to 27 s (540 k-points, 6 steps) on 16 vCPUs (AMD EPYC), summing to 71 s.", "r²SCAN single point with band energies (10 atoms, 240 k-points, bands at 282 k-points): 15 s on 16 vCPUs (AMD EPYC).", "r²SCAN single point with density of states (10 atoms, 108 k-points, 864-point k-mesh for the density of states): 13 s on 16 vCPUs (AMD EPYC).", "r²SCAN+SOC single point with density of states (10 atoms, 108 k-points, 864-point k-mesh for the density of states): 35 s on 16 vCPUs (AMD EPYC).", "Together these used 71 vCPU-minutes."]}}